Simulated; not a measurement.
{"formula": "Ta3Sb(PO4)6", "space_group": "R3", "property": "orbital make-up of the electronic states", "method": {"name": "r²SCAN, with Löwdin's projections of the states", "program": "our DFT code", "known_error": "In our tests on 61 crystals, our DFT code and VASP agreed within 0.05 eV on a centre and 1 point on a share nine times in ten, but another choice of orbitals often changes a share by 10 to 60% of itself, and typically moves a centre by 0.1 eV, or by 0.3 for an early metal's d and 0.7 for a metal's p."}, "notes": ["Our DFT code projects the states on free atoms' orbitals, made orthogonal by Löwdin's method, and our own script averages over energy, so counts and shares are approximate.", "A shell's centre is the mean energy of the middle 80% of its filled states, over all its element's atoms, and its marks are the means around their 10% and 90% points. Its count includes its share of the bonds, so a formally empty shell has one too.", "What a shell has below the lowest energy that is counted, as in the 2s bands of N, O and F, is left out, so its count can be short.", "Energies are from the valence-band top, and states are counted down to −12 eV, or −17 for Sb 5s. A shell may have gaps between its marks, so its centre is a mean and needn't be a level. Weight in a distant band can pull a mark far out, and the centre too.", "The shares of the highest filled and the lowest empty state are means over any states that are degenerate with them. Those within 0.3 eV can differ, since a flatter band nearby can outweigh that state.", "The rest of the states lies in shells that aren't named, such as most elements' outer s, or in no orbital, as between the atoms. Most metals' empty p shells aren't projected on, so their neighbours' counts and shares take in part of that weight.", "These states are calculated without spin–orbit coupling, which would split Sb 5p and Ta 5d.", "The remaining notes are on the crystal's structure and ground state.", "The gap in r²SCAN is typically 20 to 30% too narrow, by our tests."], "values": {"filled_shells": {"Ta 5d": {"electrons_per_atom": 2.3, "centre_eV": -6.19, "lower_mark_eV": -9.8, "upper_mark_eV": -3.3}, "Sb 5s": {"electrons_per_atom": 1.8, "centre_eV": -5.28, "lower_mark_eV": -10.8, "upper_mark_eV": 0.0}, "Sb 5p": {"electrons_per_atom": 1.2, "centre_eV": -6.12, "lower_mark_eV": -8.4, "upper_mark_eV": -2.7}, "P 3p": {"electrons_per_atom": 1.0, "centre_eV": -6.66, "lower_mark_eV": -8.7, "upper_mark_eV": -3.6}, "O 2p": {"electrons_per_atom": 5.0, "centre_eV": -4.42, "lower_mark_eV": -8.4, "upper_mark_eV": -2.0}}, "shares_within_0.3_eV_of_the_valence_band_top_percent": {"O 2p": 50, "Sb 5s": 35, "P 3p": 3, "Sb 5p": 2, "Ta 5d": 1, "the rest": 10}, "shares_within_0.3_eV_of_the_conduction_band_bottom_percent": {"Ta 5d": 71, "O 2p": 18, "P 3p": 5, "the rest": 6}, "shares_of_the_highest_filled_state_percent": {"O 2p": 51, "Sb 5s": 35, "P 3p": 2, "Sb 5p": 2, "Ta 5d": 1, "the rest": 10}, "shares_of_the_lowest_empty_state_percent": {"Ta 5d": 71, "O 2p": 14, "P 3p": 8, "Sb 5p": 1, "the rest": 6}}, "structure": {"cell": {"a": 8.726, "c": 22.379}, "sites": [["Ta", "3a", 0, 0, 0], ["Ta", "3a", 0, 0, 0.2175], ["Ta", "3a", 0, 0, 0.4986], ["Sb", "3a", 0, 0, 0.7191], ["P", "9b", 0.0006, 0.7153, 0.6074], ["P", "9b", 0.0235, 0.2802, 0.1077], ["O", "9b", 0.0204, 0.8249, 0.5507], ["O", "9b", 0.0458, 0.1951, 0.1646], ["O", "9b", 0.0753, 0.2074, 0.0529], ["O", "9b", 0.075, 0.494, 0.4365], ["O", "9b", 0.1501, 0.6848, 0.9294], ["O", "9b", 0.164, 0.4785, 0.1138], ["O", "9b", 0.1738, 0.7316, 0.3259], ["O", "9b", 0.1825, 0.729, 0.619]], "relaxed_in": "r²SCAN", "starting_structure": "a calculated one from the Materials Project"}, "ground_state": {"method": "r²SCAN", "program": "our DFT code", "energy_above_hull_meV_per_atom": 0, "magnetic_order": "none"}, "run_times": {"this_property": ["Our DFT code, r²SCAN single point with density of states (34 atoms, 4×4×4 k-mesh, 8×8×8 k-mesh for the density of states): 1.7 min on 16 vCPUs (AMD EPYC)."]}}